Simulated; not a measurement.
{"formula": "PdSe", "space_group": "P4_2/mbc", "property": "an insulator's quasiparticle gap, as photoemission measures it", "method": {"name": "G₀W₀, starting from the crystal as relaxed in r²SCAN", "program": "dft", "settings": {"start": "PBE"}, "as_run": ["G₀W₀ from PBE, by the DFT code, on the structure that r²SCAN relaxed in the DFT code, with the screening's full dependence on frequency and without spin–orbit coupling or phonons."], "by_quantity": ["band gap, least direct gap: G₀W₀ from PBE"], "in_general": "One step of many-body perturbation theory corrects a starting functional's band edges for screened exchange and correlation. Excitons, phonons and spin–orbit coupling, which usually lower absorption edges, are left out. Started from r²SCAN it averaged 0.1 eV above 24 simple solids' measured gaps, and started from HSE06 0.3, scattering by 0.2. From r²SCAN, shallow filled d levels left gaps too narrow, by 1.4 eV in CuCl and 0.5 in ZnO, probably partly because our basis is incomplete. The DFT code calculates the quasiparticle levels. Our own scripts extrapolate them in plane waves and k-points, interpolate the corrections onto the crystal's denser bands, and for heavy atoms may estimate spin–orbit coupling from its effect in r²SCAN.", "caveats": ["One step of GW depends on its start. From PBE it usually leaves gaps too narrow, most with shallow filled d levels, or where it more than doubles PBE's gap."]}, "notes": ["G₀W₀ from PBE, by the DFT code, on the structure that r²SCAN relaxed in the DFT code, with the screening's full dependence on frequency and without spin–orbit coupling or phonons."], "caution": "Some of these results are doubtful; see the notes after them.", "structure": {"cell": {"a": 11.688, "c": 7.057}, "sites": [["Pd", "8g", 0.1128, 0.6128, 0.25], ["Pd", "8h", 0.0448, 0.1303, 0], ["Pd", "8h", 0.2314, 0.3578, 0], ["Se", "8g", 0.4036, 0.9036, 0.25], ["Se", "16i", 0.1103, 0.823, 0.2245]], "relaxed_in": "r²SCAN", "starting_structure": "a measured one from the Crystallography Open Database"}, "values": {"band_gap_by_G₀W₀_from_PBE_in_eV": 0.57, "least_direct_gap_by_G₀W₀_from_PBE_in_eV": 0.66, "excess_of_the_least_direct_gap_over_the_band_gap_by_G₀W₀_from_PBE_in_eV": 0.09}, "notes_on_the_results": {"notes": ["Band gap by G₀W₀: 0.57 eV, indirect, from Γ to a point near k = (0.47, 0, 0.5). The least direct gap is 0.66 eV, at a point near k = (0.42, 0, 0.5). Here k is in the reciprocal axes of the conventional cell.", "In PBE, G₀W₀'s two edge states lie 0.18 eV apart. With bare exact exchange in place of PBE's exchange and correlation they would lie 5.2 eV apart, so screening takes back 4.6 eV. The quasiparticles' weights Z are 0.71 at the top and 0.72 at the bottom.", "Convergence: 8 k-points, with the screening and the empty bands cut off at 100 eV, give an unconverged 0.53 eV. Extrapolating the mesh, from 2 and 8 points, changes that by 0.00 eV. Extrapolating the basis, by runs with harder PAW files and cutoffs of up to 260 eV on a coarser mesh, and by a remainder that is fitted to higher cutoffs in small cells, changes it by +0.04 eV. An edge lies between the mesh's points, where the correction is interpolated. The numerical error is about ±0.05 eV, mostly from the basis.", "So narrow a gap in PBE screens too strongly, and one step of GW from it is unreliable. Spin–orbit coupling narrows r²SCAN's gap by 0.03 eV."], "on_the_method": {"caveats": ["So narrow a gap in PBE screens too strongly, and one step of GW from it is unreliable.", "An edge lies between the mesh's points, where the correction is interpolated. The numerical error is about ±0.05 eV, mostly from the basis."], "uncertainty_of_the_calculation": {"band gap": "0.05 eV"}}}, "run_times": {"this_calculation": ["G₀W₀@PBE quasiparticle energies with their ground state, 3 runs (48 atoms, 2 k-points): from 12 min (2,597 bands, 100 eV screening cutoff) to 20 min (2,763 bands, 105 eV screening cutoff) on 16 vCPUs (AMD EPYC), summing to 45 min.", "G₀W₀@PBE quasiparticle energies with their ground state, 3 runs (48 atoms): from 50 min (8 k-points, 2,597 bands, 100 eV screening cutoff) to 4.0 h (2 k-points, 9,585 bands, 260 eV screening cutoff) on 60 vCPUs (AMD EPYC), summing to 5.8 h.", "r²SCAN+SOC single point with band energies (48 atoms, 16 k-points, with a search for the band edges over many further k-points): 7 s on one H100 GPU.", "r²SCAN single point with band energies (48 atoms, 24 k-points, bands at 3 k-points): 73 s on 4 vCPUs (Intel Xeon 6975P-C).", "Together these used 357 vCPU-hours and 7 s of an H100."]}}